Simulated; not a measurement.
{"formula": "Cu4O(AsO4)2", "space_group": "P-1", "property": "band gap", "method": {"name": "HSE06, without phonons or spin–orbit coupling", "program": "dft", "known_error": "In our tests on nine magnetic oxides of copper, HSE06's gap was always wider than the measured one, by 1.4 eV on average."}, "notes": ["Whether the gap is direct is judged in the zone of the magnetic cell, which is twice as large as the crystal's primitive cell and folds its bands.", "Excitations within a partly filled d shell can absorb light far below this gap.", "The remaining notes are on the crystal's structure and ground state.", "r²SCAN can choose the wrong magnetic order, or give one to a crystal that really has none."], "structure": {"cell": {"a": 6.386, "b": 7.708, "c": 8.275, "alpha": 99.44, "beta": 112.18, "gamma": 97.86}, "sites": [["Cu", "2i", 0.0946, 0.3534, 0.2328], ["Cu", "2i", 0.1441, 0.8795, 0.5856], ["Cu", "2i", 0.3468, 0.8323, 0.0516], ["Cu", "2i", 0.3797, 0.614, 0.7565], ["As", "2i", 0.1307, 0.2354, 0.8506], ["As", "2i", 0.4993, 0.7109, 0.4144], ["O", "2i", 0.0057, 0.9282, 0.345], ["O", "2i", 0.0332, 0.7671, 0.0287], ["O", "2i", 0.1689, 0.4419, 0.8133], ["O", "2i", 0.1971, 0.7803, 0.792], ["O", "2i", 0.2286, 0.3072, 0.4696], ["O", "2i", 0.3422, 0.7217, 0.5401], ["O", "2i", 0.3753, 0.1816, 0.9874], ["O", "2i", 0.3764, 0.5089, 0.2523], ["O", "2i", 0.5014, 0.1196, 0.6903]], "relaxed_in": "r²SCAN", "starting_structure": "a measured one from the Crystallography Open Database"}, "values": {"band_gap_eV": 3.7, "gap_type": "indirect", "least_direct_gap_eV": 3.78, "sizes_of_the_largest_moments_within_atomic_spheres_μB": {"Cu": 0.77, "O": 0.18}}, "ground_state": {"method": "r²SCAN", "program": "dft", "energy_above_hull_meV_per_atom": 14, "band_gap_eV": 1.24, "magnetic_order": "antiferromagnetic"}, "run_times": {"this_property": ["HSE06 single point with band energies (60 atoms, 8 k-points, bands at 2 k-points, spin-polarised): 2.2 min on 32 vCPUs (AMD EPYC)."]}}